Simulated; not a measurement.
{"property": "capture of carriers at a defect's level", "host": "wurtzite AlN", "formula": "AlN", "space_group": "P6_3mc", "defect": "As on a site of N", "symbol": "As_N", "level": "(+1/0)", "series": ["Capture at the levels of As_N in wurtzite AlN", "Capture at the (+1/0) level of As_N in wurtzite AlN, alone and with a neighbouring defect", "Capture at the (+1/0) level of defects on a site of N in wurtzite AlN", "Capture at the (+1/0) level of As on an anion's site, in several hosts"], "method": "Every value is calculated by DFT, and not measured, in our plane-wave PAW DFT code. Each is under its method's name: the screened hybrid HSE06; DD-r²SCAN, which is r²SCAN with a share of 1/ε∞ = 0.236 of unscreened exact exchange; the middle-range hybrid HISS; or plain r²SCAN, whose gap is too narrow. The cell has 160 sites, on r²SCAN's lattice, with one mean-value k-point and smooth cutoffs centred on 480 eV (HSE06 and HISS) and 510 eV (DD-r²SCAN and r²SCAN). Each charge's start came from a search of many sites, shapes and spins in r²SCAN and HSE06, on an earlier build. HSE06 relaxed those starts. To find two states that a downhill path joins, one charge's structure is then given the other charge and relaxed. Each method relaxed both states at those spins, and followed each along the line through the minima, with closed shells kept unpolarised. Lower electronic states were searched for at both minima's structures, and not at the other points. The points take a looser SCF tolerance than the default, which moved a test's energy by under 0.2 meV. Where the carrier leaves its orbital on the defect, the difference of the two curves is extended as a straight line. Levels have Kumagai and Oba's correction (Phys. Rev. B 89, 195205), and count from that method's own band edges. The ions beyond the cell are added, as a second vibration that a point charge displaces, to the relaxation energies, Huang–Rhys factors, light, barriers and cross-sections. Cross-sections follow Alkauskas, Yan and Van de Walle (Phys. Rev. B 90, 075202), on each method's anharmonic curves. All take HSE06's electron–phonon coupling with the bands within 26 meV of the edge, uncorrected for the cell's charge, and a point charge's Sommerfeld factor at HSE06's harmonic mean mass. That analysis is by our own code. There is no spin–orbit coupling, dispersion term, vibrational entropy or narrowing of the gap by vibrations.", "lab_check": {"result": "This kind missed most of the marks that were set before it was compared with measurements. Only its levels passed. The figures are HSE06's, mostly for Si, Ge and GaN, and no gate oxide or silicon nitride was checked.", "levels": "Passed in HSE06 and DD-r²SCAN, and missed in the other two. 55 of 57 were found, and missed by 0.13 eV on average (10% of the gap), and by up to 0.67. DD-r²SCAN's missed by 0.13, HISS's by 0.18 and r²SCAN's by 0.28. Differences within a host missed by 0.14 eV, which is 90% of their mean size, though those over 0.2 eV had the right sign in 93% of pairs. The only three in oxides (Ga₂O₃ and ZnO) were all about 0.4 eV too shallow (34 to 71% of their depth). HSE06's gaps of GaN and AlN are 8% too narrow, and the other hybrids' 5 to 16% too wide. Oxides' gaps may be further off.", "relaxation_energies": "Missed. 20 were too large by 0.17 eV on average (53% of the measured mean), as an offset and not a factor, and the other hybrids' were larger still. In GaN about 0.07 eV of that comes from how the measured ones are defined. Changes within a host were good to 28%, and those over 0.1 eV had the right sign in 96% of pairs. Ten phonon energies were 37% too low, largely as they leave out the ions beyond the cell.", "light": "Missed. All 16 energies were too low, by 0.45 eV on average (17%; DD-r²SCAN's missed by 12% and HISS's by 11%) and by up to 1.3 in ZnO, though changes over 0.2 eV within a host all had the right sign. Ten widths in GaN were within 11% on average, but their order was unreliable.", "cross_sections": "Missed badly. 30 of 44 got a value. The 16 that release under three times their relaxation energy were off by a median factor of 10, and by up to 10⁵. The other 14 were off by a median factor of about 6,000, and by up to 10¹⁰ or more, nearly all too low, as were all 7 at attractive centres.", "barriers": "Missed. The cross-sections' own had a value for only 11, which missed by 0.02 eV on average, or as much as their size. Of the 16 classical barriers on the curves, 8 were under 0.1 eV, and the rest were 0.12 to 2.3 eV. So a high barrier or a small cross-section here doesn't show that the real capture is slow."}, "known_error": "A random sample, of 69 levels of 25 defects, was repeated in HSE06 in a cell about twice as large, at one k-point. In gaps over 2 eV the levels moved by 0.3% of the gap on average, the relaxation energies by 1.5% of their mean and the barriers by 5% of theirs. In narrower gaps those were 1.3%, 7% and 27%, the last mostly in a few cases. Cross-sections typically moved under twofold, but at worst by over 10⁵ (in Ge). By the later, fuller set of those repeats, about one in nine distances between the minima, and one in seven Huang–Rhys factors, moved by 10% or more. Searching 26 crossings in all coordinates changed their barriers by about 20% of their mean, and lowered 5 by over 0.1 eV. In a small cell, VASP's HSE06 repeated 172 sums of the two relaxation energies to 0.3% of their mean in the wider gaps, and to 0.5% in the narrower. In one more it ended in another electronic state, and was 55% higher. A barrier that rests on an extended curve is rough. Searching 61 defects again, with three times the random moves, found a lower state at 7 of their 183 stable charges (4%).", "definitions": "Q is the mass-weighted distance along the straight line from the higher charge's minimum (x = 0) to the lower's (x = 1). A charge's relaxation energy is its energy at the other's structure above its own minimum. Its phonon energy is from the cell's curvature along Q about that minimum, and its Huang–Rhys factor counts the phonons in its relaxation. A barrier on the curves is the least classical energy at which the two states meet, with the carrier at its band's edge. Tunnelling or a crossing off the line can make a real activation energy far lower, and a repulsive centre's field adds to it. Marcus's is (released − λ)²/4λ, for the mean relaxation energy λ, where the two are within twofold. A capture is inverted if it releases more than the final charge's relaxation energy. Light's energies are vertical ones, between the level and that band's edge. They're given where they lie in the gap and both charges keep the carrier on the defect, and don't show that it glows. A width is at half height, for a Gaussian. It takes one vibration along the line for all those in the cell, and so is narrower than they would give wherever soft and stiff ones both take part. A cross-section is for direct capture by many phonons alone, into one final structure, and is the coefficient over √(3kT/m), with the density-of-states mass. It leaves out capture through excited or hydrogen-like states, other vibrations, Auger capture and light, so a real one can be far larger. The carrier is taken to be in its band, though many oxides trap holes by themselves. A host's atom between the sites, with an empty site beside it, has sometimes just swung aside by about 1 Å, with its bonds whole. A small v is a vacancy.", "band_gap_eV": {"HSE06": 5.59, "DD-r²SCAN": 6.65, "HISS": 6.62, "r²SCAN": 4.91}, "level_above_valence_band_eV": {"HSE06": 1.24, "DD-r²SCAN": 1.7, "HISS": 1.61, "r²SCAN": 0.76}, "distance_between_the_minima_u½Å": {"HSE06": 1.6, "DD-r²SCAN": 1.64, "HISS": 1.65, "r²SCAN": 1.49}, "longest_move_of_an_atom_Å": {"HSE06": 0.23, "DD-r²SCAN": 0.24, "HISS": 0.25, "r²SCAN": 0.21}, "part_of_each_relaxation_energy_from_ions_beyond_the_cell_eV": 0.2, "states": [{"charge": 1, "net_spin_μB": 1, "structure_in_HSE06": "One As lies on a 4-fold site of N, with 4 Al at 2.27 to 2.47 Å.", "relaxation_energy_eV": {"HSE06": 0.72, "DD-r²SCAN": 0.77, "HISS": 0.82, "r²SCAN": 0.63}, "phonon_energy_meV": {"HSE06": 40, "DD-r²SCAN": 41, "HISS": 42, "r²SCAN": 40}, "Huang_Rhys_factor": {"HSE06": 15.0, "DD-r²SCAN": 16.0, "HISS": 16.0, "r²SCAN": 12.0}}, {"charge": 0, "net_spin_μB": 0, "structure_in_HSE06": "One As lies on a 4-fold site of N, with 4 Al at 2.23 to 2.27 Å.", "relaxation_energy_eV": {"HSE06": 0.85, "DD-r²SCAN": 0.91, "HISS": 0.96, "r²SCAN": 0.78}, "phonon_energy_meV": {"HSE06": 50, "DD-r²SCAN": 51, "HISS": 53, "r²SCAN": 50}, "Huang_Rhys_factor": {"HSE06": 15.0, "DD-r²SCAN": 16.0, "HISS": 16.0, "r²SCAN": 13.0}}], "electron_capture": {"reaction": "As_N(+1) + e⁻ → As_N(0)", "centre": "attractive", "energy_released_eV": {"HSE06": 4.35, "DD-r²SCAN": 4.95, "HISS": 5.01, "r²SCAN": 4.15}, "barrier_on_the_curves_eV": {"HSE06": "over 2.5", "DD-r²SCAN": "over 2.5", "HISS": "over 2.5", "r²SCAN": "over 2.5"}, "Marcus's_barrier_eV": {"HSE06": "over 2.5", "DD-r²SCAN": "over 2.5", "HISS": "over 2.5", "r²SCAN": "over 2.5"}, "emitted_light_eV": {"HSE06": 3.5, "DD-r²SCAN": 4.04, "HISS": 4.05, "r²SCAN": 3.37}, "its_width_at_0_K_eV": {"HSE06": 0.54, "DD-r²SCAN": 0.55, "HISS": 0.57, "r²SCAN": 0.53}, "absorbed_light_that_frees_the_carrier_eV": {"HSE06": 5.07, "DD-r²SCAN": 5.72, "HISS": 5.83, "r²SCAN": 4.77}, "doubts_on_the_cross_section": "In HSE06 the capture releases over three times its relaxation energy, where one vibration gives far too little, and other routes usually take over. An attractive centre often captures much faster through its hydrogen-like states.", "direct_multiphonon_cross_section_at_300_K_cm²": {"HSE06": "under 1e-24", "DD-r²SCAN": "under 1e-24", "HISS": "under 1e-24", "r²SCAN": "under 1e-24"}, "in_HSE06": {"coupling_eV_per_u½Å": 0.02, "coupling_taken_at": "As_N(0)", "Sommerfeld_factor_at_300_K": 11.0}}, "hole_capture": {"reaction": "As_N(0) + h⁺ → As_N(+1)", "centre": "neutral", "energy_released_eV": {"HSE06": 1.24, "DD-r²SCAN": 1.7, "HISS": 1.61, "r²SCAN": 0.76}, "barrier_rests_on_an_extended_curve_in": "HSE06, DD-r²SCAN, HISS and r²SCAN", "barrier_on_the_curves_eV": {"r²SCAN": 0.01}, "Marcus's_barrier_eV": {"HSE06": 0.07, "DD-r²SCAN": 0.22, "HISS": 0.15, "r²SCAN": 0.0}, "emitted_light_eV": {"HSE06": 0.52, "DD-r²SCAN": 0.92, "HISS": 0.79, "r²SCAN": 0.13}, "its_width_at_0_K_eV": {"DD-r²SCAN": 0.49, "HISS": 0.51}, "absorbed_light_that_frees_the_carrier_eV": {"HSE06": 2.09, "DD-r²SCAN": 2.61, "HISS": 2.57, "r²SCAN": 1.54}, "direct_multiphonon_cross_section_at_300_K_cm²": {"HSE06": 3.2e-15, "DD-r²SCAN": 8.4e-17, "HISS": 4.4e-16, "r²SCAN": 2.3e-14}, "its_range_among_the_hybrids_in_decades": 1.6, "in_HSE06": {"coupling_eV_per_u½Å": 0.06, "coupling_taken_at": "As_N(+1)", "Sommerfeld_factor_at_300_K": 1.0, "coefficient_at_300_K_cm³_per_s": 2.9e-08, "cross_section_cm²": {"150 K": 3.6e-15, "450 K": 3.4e-15}, "its_activation_energy_near_300_K_eV": 0.0}}, "agreement_between_methods": {"the_level_lies": {"in the gap's lower half": "HSE06, DD-r²SCAN, HISS and r²SCAN"}, "the_lower_barrier_on_the_curves_is": {"the hole's": "HSE06, DD-r²SCAN, HISS and r²SCAN"}, "the_electron's_capture_is": {"inverted": "HSE06, DD-r²SCAN, HISS and r²SCAN"}, "the_hole's_capture_is": {"inverted": "HSE06, DD-r²SCAN, HISS and r²SCAN"}, "range_of_λ_among_the_hybrids_as_percent_of_its_mean": 13}, "atoms_in_HSE06": {"orbital_that_takes_the_carrier": "By Löwdin's projections at x = 0.5 and one k-point, which can make like atoms differ, it has 49% on As1 (mostly p), 7% on N1 (mostly p), 6% on N2 (mostly p), 6% on N3 (mostly p) and 6% on Al4 (mostly p), and 4% on the half of the atoms that is furthest from the defect.", "bonds_and_near_distances_that_change_most_Å_from_+1_to_0": ["N6–Al4 2.312 → 2.644", "Al4–As1 2.472 → 2.269", "N6–Al5 1.988 → 1.921", "Al3–As1 2.269 → 2.233", "Al2–As1 2.267 → 2.231", "Al1–As1 2.265 → 2.231"], "columns": "atom | place at x = 0, in Å from the defect's middle | move to x = 1, in Å | moments at x = 0 and 1, in μB | Bader charges likewise", "nearest_atoms": ["As1 | 0.00 0.00 0.00 | 0.00 0.00 0.03 | 0.45 0.00 | -1.69 -2.26", "Al1 | -1.84 1.08 0.76 | 0.03 -0.02 0.03 | 0.02 0.00 | 2.43 2.43", "Al2 | 1.85 1.07 0.75 | -0.03 -0.02 0.03 | 0.02 0.00 | 2.43 2.43", "Al3 | 0.00 -2.14 0.75 | 0.00 0.04 0.03 | 0.02 0.00 | 2.43 2.43", "Al4 | 0.01 0.00 -2.47 | 0.00 0.00 0.23 | 0.08 0.00 | 2.45 2.44", "N1 | -1.60 0.93 -2.49 | -0.01 0.00 -0.04 | 0.06 0.00 | -2.45 -2.49", "N2 | 0.00 -1.85 -2.49 | 0.00 0.00 -0.03 | 0.06 0.00 | -2.45 -2.49", "N3 | 1.61 0.93 -2.49 | 0.00 0.00 -0.03 | 0.06 0.00 | -2.45 -2.49", "N4 | 0.00 -1.83 2.60 | 0.00 -0.03 0.04 | 0.04 0.00 | -2.46 -2.49", "N5 | 1.59 0.92 2.60 | 0.02 0.01 0.04 | 0.04 0.00 | -2.46 -2.49", "N6 | 0.00 0.00 -4.78 | 0.00 0.00 -0.10 | 0.00 0.00 | -2.50 -2.49", "Al5 | 0.00 0.01 -6.77 | 0.00 0.00 -0.04 | 0.00 0.00 | 2.48 2.48"]}, "curves_in_HSE06": {"columns": "x | Q in u½Å | the cell's energy in eV above its own minimum, of As_N(+1) | of As_N(0). Brackets mark a point that the curve leaves out, as one charge's electrons are changing their state there or before it, and a dash one that wasn't obtained.", "points": ["-1.95 | -3.12 | 2.697 | 5.530", "-1.54 | -2.47 | 1.472 | 3.904", "-1.08 | -1.72 | 0.636 | 2.559", "-0.53 | -0.85 | 0.143 | 1.429", "0.00 | 0.00 | 0.000 | 0.649", "0.25 | 0.40 | 0.031 | 0.378", "0.50 | 0.80 | 0.126 | 0.174", "0.75 | 1.20 | 0.288 | 0.045", "1.00 | 1.60 | 0.520 | 0.000", "1.44 | 2.31 | (0.984) | 0.160", "1.85 | 2.96 | – | 0.624", "2.24 | 3.59 | – | 1.424", "2.64 | 4.22 | – | 2.626"]}, "host_crystal": {"primitive_cell_Å": ["3.1071 0.0000 0.0000", "-1.5536 2.6908 0.0000", "0.0000 0.0000 4.9789"], "supercell_matrix": [[-4, 0, 0], [1, -2, 2], [2, 5, 0]], "nearest_image_Å": 12.4, "means_over_directions_in_r²SCAN": {"optical_permittivity": 4.24, "static_permittivity": 8.23, "mean_longitudinal_optical_phonon_meV": 113}, "masses_of_one_band_and_valley_in_HSE06": {"electron": {"density_of_states": 0.3, "harmonic_mean": 0.3}, "hole": {"density_of_states": 1.6, "harmonic_mean": 0.64}}}, "run_times": ["HSE06 relaxation and search for lower electronic states in our DFT code, 3 runs (160 atoms): 16 to 18 s each on one H100.", "HSE06 in our DFT code: both charges' relaxations, the points of both curves, and the searches for lower electronic states (160 atoms): 128 s on one H100.", "HSE06 relaxation of the perfect supercell, and band edges in the primitive cell, in our DFT code (160 atoms): 16 s on one H200.", "HSE06 electron–phonon couplings with the band edges in our DFT code (160 atoms): 90 s on one H100.", "DD-r²SCAN in our DFT code: both charges' relaxations, the points of both curves, and the searches for lower electronic states (160 atoms): 155 s on one H100.", "DD-r²SCAN relaxation of the perfect supercell, and band edges in the primitive cell, in our DFT code (160 atoms): 17 s on one H200.", "HISS in our DFT code: both charges' relaxations, the points of both curves, and the searches for lower electronic states (160 atoms): 172 s on one H100.", "HISS relaxation of the perfect supercell, and band edges in the primitive cell, in our DFT code (160 atoms): 34 s on one H200.", "r²SCAN in our DFT code: both charges' relaxations, the points of both curves, and the searches for lower electronic states (160 atoms): 491 s on 32 vCPUs (AMD EPYC 9755).", "r²SCAN relaxation of the perfect supercell, and band edges in the primitive cell, in our DFT code (160 atoms): 12 s on one H200."]}